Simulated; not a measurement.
{"fragment": "CH3CHCH", "formula": "C3H5", "face": "W(110)", "about": "Part of a network of reactions for the thermal atomic layer deposition of W on itself. The slab was cut from the crystal at rev-vdW-DF2's lattice (a = 3.172 Å), and is 6.7 Å thick, with its lowest 50% of atoms held. In rev-vdW-DF2's tests of this slab with Cl, CO and an adatom, a finer k-mesh than the energies' moved an energy of adsorption by up to 0.04 eV (2.1%), a wider cell (where the site was the same) by 0.010 eV (0.5%), and more held layers by 0.02 eV (0.8%), where the percentages are of those energies' mean size.", "method": "Plane-wave PAW DFT. rev-vdW-DF2 made the structures and vibrations, from starts that learned potentials proposed, and r²SCAN+rVV10, optB88-vdW and RPBE are single points on those structures. optB88-vdW is close kin to rev-vdW-DF2, so their agreement shows little, and RPBE has no dispersion, so it binds large fragments too weakly. A star marks what is adsorbed. Each fragment is alone in its cell on a clean face, where a film that grows is crowded and rough. Energies are electronic, with no zero-point energy unless they say so. The slab is W64, with its lowest 32 atoms held, in a cell of 1.14 nm² by 25 Å, with a dipole correction. Its k-mesh is 3×3 for structures and 3×3 for energies, which are extrapolated from a Gaussian smearing of 0.2 eV. Each energy had a search for lower electronic states. rev-vdW-DF2's also tested for a magnet, and the other methods have spin only where it found one. Free molecules and solids were relaxed in rev-vdW-DF2 too, in cells and meshes of their own, and each method has one cutoff for them and the slab. Atoms count as bonded within 1.22 times the sum of their covalent radii plus 0.1 Å, and hollows of different stacking aren't told apart. Wavenumbers are with the slab held still, so by the reduced mass the stretch of a bond to one of its atoms is too low, by up to about half where that atom is much the lighter.", "search": "The learned potential PET-MAD relaxed 112 starts, which were made by docking it at random sites. It then tried 64 changes to the lowest. Another learned potential relaxed 144 more starts. DFT relaxed 5 of the proposed structures.", "known_errors": ["Against 9 binding energies of H, O and small molecules on Ru, Rh and Ir, derived from measurements, the mean absolute error was 0.33 eV (29% of the mean size) in rev-vdW-DF2, 0.49 (43%) in r²SCAN+rVV10, 0.33 (29%) in optB88-vdW and 0.29 (25%) in RPBE. In rev-vdW-DF2, all of them were too strong. RPBE's error is mostly that of NH₃ and two alkanes, which it binds too weakly or not at all. In rev-vdW-DF2, 7 differences between them of over 0.2 eV (0.61 on average) were 25% off, and 100% had the right sign. So rev-vdW-DF2 missed our pass mark (0.2 eV and 25%, with differences under 50% off and 85% right in sign). Trends between faces are barely tested. No measured case had a halogen, a precursor or a large ligand, or was on Mo or a compound.", "A random 75 early fragments were searched again, about three times as hard and from another seed. In rev-vdW-DF2 that found a state over 0.1 eV lower (3% of a mean formation energy) in 6 of them, by at most 0.8 eV. The larger ones among them had had about 50 to 65 starts on PET-MAD, where later ones have 112."], "first_starts_that_became_something_else_on_PET-MAD": {"CH3CCH* + H*": 17}, "formation_energy_eV": {"reaction": "3 CH4(g) → CH3CHCH* + 3.5 H2(g)", "rev-vdW-DF2": 1.05, "r²SCAN+rVV10": 1.09, "optB88-vdW": 1.17, "RPBE": 2.17, "range": "1.12 eV, 82% of their mean size (0.12 eV without RPBE)", "signs": "agree"}, "in_rev-vdW-DF2": {"bonded": "C to 3 W; C to 2 W; H to 1 W", "bonds_to_the_slab_Å": {"C1–W(s)": [2.21, 2.24, 2.3], "C3–W(s)": [2.21, 2.42], "H4–W(s)": [1.99]}, "own_bonds_Å": {"C1–H2": 1.11, "C1–C3": 1.49, "C3–H4": 1.17, "C3–C5": 1.53, "C5–H6": 1.1, "C5–H7": 1.1, "C5–H8": 1.1}, "bader_charge_e": -1.04, "bader_charges_e": {"C1": -0.76, "H2": 0.04, "C3": -0.34, "H4": -0.06, "C5": 0.03, "H6": 0.01, "H7": 0.01, "H8": 0.01}, "work_function_eV": {"clean": 5.02, "with_it": 4.59}, "d_band_centre_of_the_bonded_atoms_when_clean_eV": 0.0, "largest_move_of_a_slab_atom_Å": 0.09, "wavenumbers_cm-1": "107 146 199 253 291 376 428 492 676 828 930 977 983 1079 1100 1344 1369 1422 1431 2192 2837 2917 2984 3012", "poses_and_their_eV_above_it_on_the_structures_mesh": [["C to 3 W; C to 2 W; H to 1 W", 0.0], ["C to 3 W; H to 1 W (×2); C to 1 W", 0.29], ["C to 3 W; H to 1 W; C to 1 W", 0.34], ["C to 2 W (×2); H to 1 W", 0.43]], "structure_Å": "C1 0.00 0.00 1.51; H2 -0.63 0.42 2.33; C3 0.71 -1.27 1.85; H4 1.87 -1.13 1.92; C5 0.35 -1.99 3.15; H6 -0.74 -2.13 3.21; H7 0.83 -2.97 3.19; H8 0.67 -1.40 4.03; W(s) 1.33 0.97 0.03; W(s) -1.44 0.89 0.03; W(s) -0.50 -1.71 0.05; W(s) 2.27 -1.74 0.07"}, "doubts": ["Some of these results are doubtful; see the notes after them."], "notes_on_the_results": {"doubts": ["In DFT 1 of its 5 starts didn't stay whole, and the lowest of those became CH3CCH* + H*, so this minimum may be a high and short-lived one, whose energy is no guide to how strongly the face binds it."]}, "run_times": ["a search for a fragment's poses with the learned potential PET-MAD (72 atoms): 354 s on 16 vCPUs (AMD EPYC).", "relaxations with a learned potential, and not DFT (72 atoms): 20 s on one shared H100.", "rev-vdW-DF2 relaxation of a slab, 6 runs (64 to 72 atoms): 78 to 586 s each on 16 vCPUs (AMD EPYC, Intel Xeon).", "rev-vdW-DF2 single point on a slab, with a search for lower electronic states, 3 runs (64 to 72 atoms): 122 to 949 s each on 16 vCPUs (AMD EPYC, Intel Xeon).", "r²SCAN+rVV10 single point on a slab, with a search for lower electronic states, 2 runs (64 to 72 atoms): 151 to 162 s each on 16 vCPUs (AMD EPYC).", "optB88-vdW single point on a slab, with a search for lower electronic states, 2 runs (64 to 72 atoms): 45 to 64 s each on 16 vCPUs (AMD EPYC).", "RPBE single point on a slab, with a search for lower electronic states, 2 runs (64 to 72 atoms): 29 to 40 s each on 16 vCPUs (AMD EPYC).", "rev-vdW-DF2 force constants of an adsorbate by finite differences in the DFT code, 2 runs (72 atoms): 928 to 1,051 s each on 16 vCPUs (AMD EPYC, Intel Xeon)."]}